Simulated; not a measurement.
{"formula": "MoSeS", "space_group": "P-3m1", "property": "point defect", "of": {"defect": "Se on Mo's site"}, "method": {"name": "HSE06 supercell at one k-point, with the atoms held where r²SCAN+rVV10 left them after a search in PBEsol, and corrected for its size", "program": "VASP 6.6.1, with our DFT code for the band gap and the permittivities, and pydefect 0.10.1 for the correction"}, "notes": ["Charges from +2 to −2 were calculated, in a supercell of 54 atoms whose images lie 9.7 Å apart. There, at one mean-value k-point, away from Γ, VASP relaxed 20 defect structures with PBEsol, and then, with r²SCAN+rVV10, the best at each charge that the defect held. A relaxation stops, often at its first step in the second functional, once it is predicted to gain under 4 meV more in the first or 8 meV in the second, and that gain is counted. One that runs out of steps may have up to 50 meV left. The size correction (after Kumagai and Oba) uses a static permittivity of 6.3 to 15.8 by axis.", "Only the nearest neighbours are listed, so longer bonds may be left out."], "caution": "The crystal's structure or ground state is in some doubt; see the notes after the results.", "values": {"host_band_gap_eV": 1.26, "stable_charges": [0, -1], "transition_levels": [{"charges": "0/-1", "above_valence_band_eV": 0.68, "below_conduction_band_eV": 0.58}]}, "structure": {"cell": {"a": 3.238, "c": 12.775}, "sites": [["Mo", "2d", "1/3", "2/3", 0.2401], ["Se", "2d", "1/3", "2/3", 0.6276], ["S", "2d", "1/3", "2/3", 0.8791]], "relaxed_in": "r²SCAN+rVV10", "starting_structure": "a calculated one from the Open Quantum Materials Database"}, "ground_state": {"method": "r²SCAN+rVV10", "program": "our DFT code", "energy_above_hull_meV_per_atom": 10, "magnetic_order": "none"}, "notes_on_the_results": {"notes": ["VASP then ran HSE06 on four of the defect's structures and on the perfect cell, with the atoms held. Those are the states that were stable in r²SCAN or might become so, and the hybrid hasn't tested any other charge. The valence-band top is the perfect cell's highest level, moved by r²SCAN's step from its k-point to the true top, and the gap of 1.3 eV is HSE06's by our DFT code.", "As the Fermi level rises through the gap, the defect's charge goes from 0 to −1. (0/−1) lies 0.68 eV above the valence-band top and 0.58 eV below the conduction-band bottom. No positive state was found to be stable in the gap (though the crossing (+1/0) lies only 0.07 eV inside the valence band).", "Counting from the valence-band top, the study from r²SCAN+rVV10's energies, in the same gap, has (0/−1) at 0.65 eV; (−1/−2) at 1.19 eV.", "At a charge of 0, it has 3 S at 2.37 to 2.86 Å, 2 Se at 2.52 Å and 2 Mo at 2.72 Å, where Mo had 3 S at 2.41 Å and 3 Se at 2.52 Å (of which 1 Se is now 3.34 Å away), and lies 0.7 Å off the site. At a charge of −1, with one unpaired electron and 65% of the atoms' spin on two Mo, it has 2 S at 2.37 Å, 2 Se at 2.55 Å and 2 Mo at 2.73 Å, where Mo had 3 S at 2.41 Å and 3 Se at 2.52 Å (of which 1 Se is now 3.25 Å away and 1 S is now 2.92 Å away), and lies 0.7 Å off the site.", "The remaining notes are on the crystal's structure and ground state.", "At its size, the gap in r²SCAN+rVV10 is typically 20 to 40% too narrow, by our tests, and can be under half the real one."], "on_the_method": {"known_error": "This sort of defect wasn't checked systematically, but donors' levels deeper than 0.1 eV were 0.3 eV from measured ones on average, and anion vacancies' 0.5 eV."}}, "run_times": {"this_property": ["Our DFT code, r²SCAN single point, 2 runs (6 atoms): 5 s (98 k-points) and 9 s (432 k-points) on 4 vCPUs.", "Our DFT code, r²SCAN single point with band energies, 3 runs (6 atoms, 225 k-points): from 5 s (bands at 21 k-points) to 13 s (bands at 179 k-points) on 4 vCPUs (AMD EPYC), summing to 26 s.", "Our DFT code, HSE06 single point with band energies (6 atoms, 225 k-points, bands at 1 k-point): 59 s on 16 vCPUs (AMD EPYC).", "Our DFT code, HSE06 single point (6 atoms, 225 k-points): 38 s on 16 vCPUs (AMD EPYC).", "Our DFT code, r²SCAN single point with band energies (6 atoms, 225 k-points, bands at 4 k-points): 6 s on 4 vCPUs (AMD EPYC).", "Our DFT code, r²SCAN DFPT Γ-point phonons, permittivity and Born charges with their ground state (6 atoms, 225 k-points, further k-points of its own for the field's response): 25 s on 16 vCPUs (AMD EPYC).", "pydefect, finite-size charge corrections, 23 runs: 2 to 3 s each on 4 vCPUs, summing to 47 s.", "Its runs, timed or not, include those on the perfect crystal, and the semilocal search for the defect's structures."]}}